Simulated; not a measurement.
{"formula": "Tl2UGeTe4", "space_group": "P2/m", "property": "refractive index and optical absorption", "method": {"name": "r²SCAN+rVV10 by independent particles, moved to HSE06's gap, without excitons, local fields, phonons or spin–orbit coupling", "program": "dft", "known_error": "We have no test on magnets, and in our tests on 54 other crystals with direct gaps over 1.2 eV, it missed the refractive index measured below the gap by 3% on average."}, "notes": ["Spin–orbit coupling, which is left out, splits a partly filled f shell, and may change the gap and this spectrum markedly.", "The onsets share the error of HSE06's gap. We have no test on such magnets, and in our tests on four magnetic dioxides of actinides HSE06 missed the measured gap by 0.3 eV on average.", "The remaining notes are on the crystal's structure and ground state.", "A partly filled 5f shell has several states in r²SCAN, and a calculation can end in one that is up to 0.1 eV per atom above the lowest, with another gap and another ranking of the magnetic orders.", "The ground state's moments on uranium are the spins alone, without the orbital moments that spin–orbit coupling brings. The real moments on uranium, and their order, may be quite different, or they may vanish.", "r²SCAN+rVV10 can choose the wrong magnetic order, or give one to a crystal that really has none."], "caution": "Some of these results are doubtful; see the notes after them.", "structure": {"cell": {"a": 7.641, "b": 4.429, "c": 8.266, "beta": 107.44}, "sites": [["Tl", "1a", 0, 0, 0], ["Tl", "1e", 0.5, 0.5, 0], ["U", "1f", 0, 0.5, 0.5], ["Ge", "1g", 0.5, 0, 0.5], ["Te", "2m", 0.2425, 0, 0.7134], ["Te", "2n", 0.2651, 0.5, 0.2928]], "relaxed_in": "r²SCAN+rVV10", "starting_structure": "a calculated one from the Alexandria database"}, "values": {"refractive_index_at_long_wavelengths": 3.52, "electronic_permittivity": 12.4, "refractive_index_at_589_nm": 3.99, "refractive_index_at_589_nm_by_polarisation": {"along b": 3.35, "nearly perpendicular to the ab plane": 4.25, "at 9° from a": 4.44}, "birefringence_at_long_wavelengths": 0.116, "birefringence_at_589_nm": 1.089, "abbe_number": null, "onset_of_direct_absorption_at_1_per_μm_eV": 1.56, "onset_above_band_gap_eV": 0.59, "onset_of_direct_absorption_at_10_per_μm_eV": 2.0, "direct_absorption_at_589_nm_per_μm": 22, "efficiency_of_an_ideal_solar_cell_0.5_μm_thick_by_direct_absorption_percent": 17.0}, "ground_state": {"method": "r²SCAN+rVV10", "program": "dft", "energy_above_hull_meV_per_atom": 40, "magnetic_order": "antiferromagnetic"}, "notes_on_the_results": {"notes": ["Every transition is moved up by 0.67 eV, which makes the least direct gap 1.34 eV, as in HSE06. The band gap in HSE06 is 0.96 eV, and without phonons nothing is absorbed between the two.", "The transition across r²SCAN+rVV10's least direct gap is forbidden or nearly so: its Kane energy 2|p|²/m is under 0.01 eV. The first transition at that point whose mean Kane energy is 1 eV or more lies 0.70 eV higher.", "Some polarisation reaches 1 per μm at 1.51 eV, and at 1.62 eV all of them do, a spread of 0.11 eV. The first polarisation lies at 27° from a and the last at 39° from c, 84° apart.", "Up to 8 eV, the mean ε₂, smoothed by 0.1 eV, has peaks of 6.7 at 2.1 eV and 25 at 3.4 eV.", "Light of 589 nm lies above the direct gap, so the index there is the real part of a complex one, which we haven't tested and which can change fast with the wavelength. The mean index rises by 0.4073 from 656 to 486 nm, for an Abbe number of 7.3, which doesn't count, since the crystal absorbs at or near those wavelengths.", "Sunlight (AM1.5G) offers 50.2 mA/cm² above the band gap of 0.96 eV, of which a film 500 nm thick on a mirror, with no reflection at its front, absorbs 28.0 by direct transitions. With only the radiative loss of a perfect absorber with that gap, a film's efficiency would be 17.0%. With so indirect a gap a real film also absorbs with a phonon's help, as silicon does, and could be far more efficient. That is as uncertain as the absorption near the edge.", "The shift exceeds the gap that it corrects, so the strength of the absorption near the edge is uncertain. Where that absorption is strong, the index is uncertain too, even at long wavelengths. In a magnet one shift for all transitions is crude, and those within an ion's own shell, which colour many such crystals, are missing. With Tl and uranium, spin–orbit coupling could lower the edge by anything from almost nothing to about 1.2 eV, and no value from this spectrum is corrected for that. If p, d or f levels of Tl, uranium and Te form a band edge, spin–orbit coupling mixes them, which can brighten a weak or forbidden transition, though not one that parity forbids, and can shrink the spread between polarisations. r²SCAN+rVV10 misplaces the f levels of uranium, so the transitions from or to them are unreliable.", "The remaining notes are on the crystal's structure and ground state.", "In r²SCAN+rVV10, a gap as narrow as this crystal's is often half the real one, or less."]}, "run_times": {"this_property": ["HSE06 single point with band energies (16 atoms, 18 k-points, bands at 6 k-points, spin-polarised): 26 min on 16 vCPUs (Intel Xeon).", "HSE06 single point with band energies (16 atoms, 18 k-points, bands at 6 k-points, spin-polarised): 1.8 h on 32 vCPUs (Intel Xeon).", "PBEsol+U single point, 2 runs (16 atoms, 6 k-points, spin-polarised): 25 s to 4.9 min each on 4 vCPUs (Intel Xeon).", "PBEsol+U search for the lowest filling of the orbitals (16 atoms, 6 k-points, spin-polarised, light settings): 10 min on 4 vCPUs (Intel Xeon).", "r²SCAN+rVV10 single point with independent-particle optics, with its SCF unconverged (16 atoms, 72 k-points, 116 empty bands, spin-polarised): 5.8 min on 16 vCPUs (Intel Xeon).", "r²SCAN+rVV10 single point with independent-particle optics (16 atoms, 72 k-points, 116 empty bands, k·p interpolation between the k-points, spin-polarised): 52 min on 32 vCPUs (Intel Xeon).", "r²SCAN+rVV10 single point with independent-particle optics (16 atoms, 72 k-points, 1 k-point for the optics, 51 empty bands, spin-polarised): 17 min on 16 vCPUs (Intel Xeon).", "Together these used 98 vCPU-hours."]}}